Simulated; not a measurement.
{"formula": "ZrRhPtIn", "space_group": "I-4m2", "property": "plasma frequency and Fermi velocity", "method": {"name": "r²SCAN", "program": "The DFT code and BoltzTraP2 26.3.1", "known_error": "In our tests on 28 metals, its plasma frequencies missed the measured ones by 13% in the median and were mostly too high, most of all in the magnets Fe and FeSn, at 1.7 and 2.6 times the measured."}, "notes": ["BoltzTraP2 interpolated the bands from 4641 irreducible k-points. The sums over the Fermi surface are at 300 K, without spin–orbit coupling. The plasma frequency is Drude's, unscreened. All electrons are taken to have one mean free path λ, which isn't calculated. Correlations that make electrons heavier are left out."], "values": {"plasma_frequency_eV": 2.08, "rms_fermi_velocity_1e5_m_per_s": 4.13, "resistivity_times_mean_free_path_1e-16_ohm_m2": 51.1, "lowest_plasma_frequency_eV": 1.69, "highest_plasma_frequency_eV": 2.69, "resistivity_times_mean_free_path_along_best_axis_1e-16_ohm_m2": 33.9, "resistivity_times_mean_free_path_along_worst_axis_1e-16_ohm_m2": 68.7}, "structure": {"cell": {"a": 4.252, "c": 7.645}, "sites": [["Zr", "2a", 0, 0, 0], ["Rh", "2c", 0, 0.5, 0.25], ["Pt", "2d", 0, 0.5, 0.75], ["In", "2b", 0, 0, 0.5]], "relaxed_in": "r²SCAN", "starting_structure": "a calculated one from the Alexandria database"}, "ground_state": {"method": "r²SCAN", "program": "dft", "energy_above_hull_meV_per_atom": 38, "magnetic_order": "none"}, "notes_on_the_results": {"notes": ["The plasma frequency is 1.69 eV in the ab plane and 2.69 along c, with a root mean square of 2.08. On their own k-mesh, these sums have 0.17 states per eV and atom at the Fermi level.", "The resistivity times λ is 68.7 × 10⁻¹⁶ Ω m² in the ab plane and 33.9 along c, with a harmonic mean of 51.1."]}, "run_times": {"this_property": ["r²SCAN single point with band energies, 7 runs (4 atoms, 9×9×9 k-mesh): from 10 s (bands at 105 k-points) to 28 s (bands at 320 k-points) on 4 vCPUs (AMD EPYC), summing to 2.5 min.", "r²SCAN single point with band energies, 3 runs (4 atoms, 9×9×9 k-mesh): from 12 s (bands at 2,321 k-points) to 20 s (bands at 2,320 k-points) on 16 vCPUs, summing to 46 s.", "BoltzTraP2, band interpolation and Boltzmann transport, 4 runs (4 atoms, 4 bands): from 7 s (105 irreducible k-points) to 23 s (1,724 irreducible k-points) on 4 vCPUs (AMD EPYC), summing to 45 s.", "BoltzTraP2, band interpolation and Boltzmann transport (4 atoms, 4 bands, 4,641 irreducible k-points): 79 s on 32 vCPUs (AMD EPYC).", "Together these used 67 vCPU-minutes."]}}